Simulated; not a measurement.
{"formula": "TlAuH2Cl8", "space_group": "P-1", "property": "relaxed structure and formation energy", "method": {"name": "r²SCAN+rVV10", "program": "dft", "known_error": "On molecular and organic crystals with hydrogen in our tests, none with a Hubbard U, it put 14 formation energies 0.1 eV per atom below their measured enthalpies, and made volumes 5% too small, on average. Its competing phases and elements may have used any of our builds. Put on one zero, their energies agreed within 0.13 meV per atom in nine of ten, but about one magnetic run in fifty ended in another state."}, "notes": ["The values with spin–orbit coupling rest on a further run, with no atom moved. All the others leave it out.", "The hull is built from a list of measured and predicted phases of these elements, in the same method. Most of those were relaxed by a learned potential and then loosely by DFT, which in a few left the potential's cell as it was.", "In our tests the cohesive energies of 22 transition metals missed by 0.4 eV per atom on average, and a compound carries its elements' errors in proportion.", "Without spin–orbit coupling, which lowers free atoms of Tl, Pb, Bi and Po, the cohesive energy is too high.", "A label such as Cl1 counts that element's sites, in the structure's order.", "The formation energy is relative to hcp Tl, fcc Au, H₂ molecules and Cl₂ molecules.", "Our list of phases has no other structure of this formula, so none was compared.", "In our tests on compounds of Rh, Ir, Pd, Pt or Au with oxygen or a halogen, the gap in r²SCAN+rVV10 was typically 30 to 50% narrower than HSE06's, which may itself be too wide."], "structure": {"cell": {"a": 6.655, "b": 6.68, "c": 7.605, "alpha": 66.6, "beta": 88.78, "gamma": 73.4}, "sites": [["Tl", "1a", 0, 0, 0], ["Au", "1g", 0, 0.5, 0.5], ["H", "2i", 0.3873, 0.9983, 0.749], ["Cl", "2i", 0.0619, 0.4271, 0.8198], ["Cl", "2i", 0.1398, 0.9675, 0.298], ["Cl", "2i", 0.3431, 0.288, 0.5077], ["Cl", "2i", 0.4096, 0.8086, 0.9096]], "relaxed_in": "r²SCAN+rVV10", "before_relaxation": {"source": "a calculated one from the Alexandria database", "space_group": "P-1", "cell": {"a": 7.591, "b": 7.651, "c": 8.086, "alpha": 64, "beta": 85.79, "gamma": 64.87}, "sites": [["Tl", "1a", 0, 0, 0], ["Au", "1g", 0, 0.5, 0.5], ["H", "2i", 0.3754, 0.9905, 0.7735], ["Cl", "2i", 0.0229, 0.4046, 0.8161], ["Cl", "2i", 0.1112, 0.966, 0.2845], ["Cl", "2i", 0.329, 0.2632, 0.5363], ["Cl", "2i", 0.4075, 0.8097, 0.9299]]}}, "values": {"formation_energy_eV_per_atom": -0.665, "energy_above_hull_meV_per_atom": 10, "cohesive_energy_eV_per_atom": 2.44, "band_gap_eV": 1.86, "gap_is_direct": false, "least_direct_gap_eV": 1.9, "density_g_per_cm3": 3.86, "volume_Å3_per_atom": 24.64, "magnetic_order": "none", "formation_energy_with_spin_orbit_eV_per_atom": -0.664, "band_gap_with_spin_orbit_eV": 1.87, "least_direct_gap_with_spin_orbit_eV": 1.9, "dimensions_of_bonding": 1, "is_polar": false, "nearest_neighbours_Å": {"H–Cl": 1.34, "Au–Cl": 2.3, "Tl–Cl": 2.37}, "neighbours": {"Tl": "6 Cl (2 at 2.37, 2 at 2.78 and 2 at 2.86 Å, the nearest two 180° apart)", "Au": "4 Cl (2 at 2.30 and 2 at 2.31 Å) [AuCl₄ square]", "H": "1 Cl at 1.34 Å, facing 1 Cl at 2.02 Å (Cl–H···Cl 178°)", "Cl1": "1 Au at 2.30 Å and 1 Tl at 2.78 Å (Au–Cl–Tl 101°)", "Cl2": "1 Tl at 2.37 Å", "Cl3": "1 H at 2.02 Å (bonded to another atom) and 1 Au at 2.31 Å", "Cl4": "1 H at 1.34 Å and 1 Tl at 2.86 Å"}, "shortest_distances_of_other_pairs_Å": {"Tl–Au": 3.94}, "lowest_mixture_of_other_formulas": [{"formula": "AuCl3", "space_group": "P2_1/c", "share_of_atoms": 0.333, "formation_energy_eV_per_atom": -0.454, "structure_is_from": "the Materials Project"}, {"formula": "HCl", "space_group": "Cmc2_1", "share_of_atoms": 0.333, "formation_energy_eV_per_atom": -0.632, "structure_is_from": "the Materials Project"}, {"formula": "TlCl3", "space_group": "C2/m", "share_of_atoms": 0.333, "formation_energy_eV_per_atom": -0.939, "structure_is_from": "the Materials Project"}], "energy_above_that_mixture_meV_per_atom": 10}, "notes_on_the_results": {"notes": ["DFT reaches this structure both by itself and after a learned potential has taken the relaxation's first steps. No distortion of lower symmetry was looked for, except any that an order of spins or orbitals brings, so the crystal may be unstable against one.", "Through its 6 Cl, Tl shares corners with 2 Au. Through its 4 Cl, Au shares corners with 2 Tl.", "The strongest bonds, judged by their lengths, form chains, and the shortest contact between those is H–Cl at 3.22 Å. Between atoms other than H it is Cl–Cl at 3.27 Å.", "No moments survive from a start with parallel spins.", "The band gap is indirect, from the zone-boundary point k = (0.5, 0, 0) to the zone-boundary point k = (0.5, 0.5, 0). The least direct gap lies at the zone-boundary point k = (0.5, 0, 0). Here k is in the reciprocal axes of the conventional cell."]}, "run_times": {"relaxation_and_ground_state": ["The learned potential PET-MAD, first guess at the structure, which DFT may not use (12 atoms): 20 s on 4 vCPUs (AMD EPYC).", "r²SCAN+rVV10 single point, 2 runs (12 atoms, spin-polarised): 9 s (3×3×3 k-mesh) and 11 s (36 k-points) on 16 vCPUs (Intel Xeon).", "r²SCAN+rVV10 single point (12 atoms, 3×3×3 k-mesh): 15 s on 4 vCPUs (Intel Xeon).", "r²SCAN+rVV10 relaxation, 5 runs (12 atoms): from 8 s (36 k-points, 2 steps) to 22 s (36 k-points, 11 steps) on 16 vCPUs (Intel Xeon), summing to 68 s.", "r²SCAN+rVV10 single point with band energies, 3 runs (12 atoms, 36 k-points): from 7 s (bands at 30 k-points) to 13 s (bands at 156 k-points) on 16 vCPUs (Intel Xeon), summing to 30 s.", "r²SCAN+rVV10+SOC single point with band energies (12 atoms, 3×3×3 k-mesh, bands at 14 k-points): 12 s on 16 vCPUs (Intel Xeon).", "Together these used 37 vCPU-minutes."]}}